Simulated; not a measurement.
{"formula": "Ca3VI8", "space_group": "R-3m", "property": "altermagnetism and spin splitting", "method": {"name": "r²SCAN+U+rVV10 (U = 1 eV on V)", "program": "dft", "known_error": "Its classing of a given order agreed with a second analysis for all 137 antiferromagnets in our tests, so it is as sure as the calculated order and structure."}, "notes": ["These values belong to the calculated collinear order, which may well not be the real one, and another order would have others.", "The values leave out spin–orbit coupling.", "The remaining notes are on the crystal's structure and ground state.", "In our tests on five chlorides and bromides, the gap in r²SCAN with a U was up to 1.5 eV too narrow.", "r²SCAN+U+rVV10 can choose the wrong magnetic order, or give one to a crystal that really has none."], "structure": {"cell": {"a": 8.746, "c": 20.948}, "sites": [["Ca", "9d", 0.5, 0, 0.5], ["V", "3b", 0, 0, 0.5], ["I", "6c", 0, 0, 0.2523], ["I", "18h", 0.156, 0.844, 0.5818]], "relaxed_in": "r²SCAN+U+rVV10 (U = 1 eV on V)", "starting_structure": "a calculated one from the Alexandria database"}, "values": {"is_altermagnet": false, "largest_spin_moment_within_a_sphere_μB": 2.73}, "ground_state": {"method": "r²SCAN+U+rVV10", "program": "dft", "energy_above_hull_meV_per_atom": 18, "magnetic_order": "antiferromagnetic"}, "notes_on_the_results": {"notes": ["In the calculated order, spins are opposed in 2/3 of the V–V pairs at 8.62 Å and in 2/3 at 8.75 Å. The real crystal's pattern can be another.", "It isn't an altermagnet, since a translation takes one spin's atoms to the other's, which makes the two spins' bands the same at every k-point. None of the orders that were searched is one.", "The remaining notes are on the crystal's structure and ground state.", "The crystal's relaxation began in space group C2/m with 12 atoms in the primitive cell, and ended within 0.03 Å of the higher symmetry of space group R-3m.", "The spins lie 8.6 Å or more apart and hardly couple, so they would be paramagnetic at all but the lowest temperatures."]}}